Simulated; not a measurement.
{"formula": "Au3In2", "space_group": "P-3m1", "property": "Bader charges", "method": {"name": "r²SCAN, with Bader's analysis of the density", "program": "our DFT code", "known_error": "In our tests on over 100 crystals, our DFT code's and VASP's mean charges of an element differed by 0.01 e in the median, and by about 0.3 e at most, in perchlorates, where our DFT code's match a calculation with all the electrons."}, "notes": ["Sites are numbered by element in the order of the structure's list, and are given only where an element's atoms differ by 0.05 e or more.", "A Bader charge is not an oxidation state: in a salt it's usually smaller, and in an alloy it also counts how the atoms share the space.", "Our own script averages the atoms' charges, and gives any maximum of the density on a bond between two like atoms of a non-metal or metalloid to those atoms.", "Electrons between the atoms, as in an electride, count as an atom's unless the density has a maximum there.", "The values leave out spin–orbit coupling."], "values": {"mean_charges_e": {"Au": -0.54, "In": 0.81}, "charges_of_unlike_sites_e": {"Au1": -0.29, "Au2": -0.66}, "mean_basin_volumes_Å3": {"Au": 22.6, "In": 19.1}}, "structure": {"cell": {"a": 4.616, "c": 5.748}, "sites": [["Au", "1a", 0, 0, 0], ["Au", "2d", "1/3", "2/3", 0.1944], ["In", "2d", "1/3", "2/3", 0.6786]], "relaxed_in": "r²SCAN", "starting_structure": "a calculated one from the Materials Project"}, "ground_state": {"method": "r²SCAN", "program": "our DFT code", "energy_above_hull_meV_per_atom": 7, "magnetic_order": "none"}, "run_times": {"this_property": ["Our DFT code, r²SCAN single point with Bader charges (5 atoms, 972 k-points): 10 s on 4 vCPUs (AMD EPYC)."]}}